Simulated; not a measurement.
{"formula": "SrIrPdGe2", "space_group": "P4/nmm", "property": "Mössbauer parameters", "of": {"nucleus": "193Ir"}, "method": {"name": "r²SCAN", "program": "dft", "known_error": "These runs use's own PAW data, which differ from the ground state's."}, "notes": ["Spin–orbit coupling is left out, which can move the gradients at and beside Ir. In our tests it moved some heavy elements' by next to nothing, and Bi's in Bi₂Se₃ by over half."], "structure": {"origin_choice": 2, "cell": {"a": 4.442, "c": 9.8}, "sites": [["Sr", "2c", 0.25, 0.25, 0.2519], ["Ir", "2c", 0.25, 0.25, 0.623], ["Pd", "2a", 0.75, 0.25, 0], ["Ge", "2b", 0.75, 0.25, 0.5], ["Ge", "2c", 0.25, 0.25, 0.8723]], "relaxed_in": "r²SCAN", "starting_structure": "a calculated one from the Open Quantum Materials Database"}, "values": {"sites": {"Ir": {"isomer_shift_mm_per_s": 0.72, "quadrupole_splitting_mm_per_s": -0.53, "Vzz_1e21_V_per_m2": -3.47, "asymmetry": 0, "Vzz_axis": "along c (towards a neighbouring Ge)"}}}, "ground_state": {"method": "r²SCAN", "program": "dft", "energy_above_hull_meV_per_atom": 38, "magnetic_order": "none"}, "notes_on_the_results": {"notes": ["The parameters are for atoms at rest. Velocities are for the γ ray of 73 keV. The splitting has the sign of eQVzz, for the ground level's tabulated quadrupole moment Q of +751 mb (Stone, IAEA, INDC(NDS)-0833, 2021).", "By Löwdin's projections in the DFT code, Ir's d orbitals hold 8.11 electrons, and dxy + dx²−y² − (dxz + dyz)/2 − dz² is −0.02, with z along the axis of Vzz. These counts move charge from anions to cations, so they compare only between sites with like neighbours, and to about 0.03 electron. A positive imbalance makes Vzz more positive, but uneven p orbitals, which aren't counted, often outweigh it.", "The isomer shift is against Ir metal, from the density at the nucleus by a straight line that is fitted to the measured shifts of 7 sites. So few sites make the known error itself unsure, and five of them are complex ions, which we calculated in salts of our own choice."]}, "run_times": {"this_property": ["r²SCAN single point with electric field gradients (10 atoms, 2,028 k-points): 2.9 min on 4 vCPUs (Intel Xeon).", "r²SCAN single point with electric field gradients on a coarser k-mesh as a check (10 atoms, 968 k-points): 71 s on 4 vCPUs (Intel Xeon).", "r²SCAN single point (10 atoms, 486 k-points): 33 s on 4 vCPUs (AMD EPYC).", "Together these used 18 vCPU-minutes."]}}